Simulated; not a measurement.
{"material": "amorphous SiO₂/largely crystalline HfO₂ with an oxide layer of 75% Ti and 25% C", "family": "dipole layers between amorphous silica and largely crystalline hafnia", "design": {"dopant": "Ti", "codopant": "C", "share": 25}, "added_cations_1e14_per_cm2": {"C": 1.81, "Ti": 5.44}, "method": "Learned potentials made this structure. NEP89 quenched the two films, and PET-MAD relaxed them, and then, with every mass set to 25 u, melted the middle of the stack at 5000 K, held it at 3200 K for 4.5 ps, cooled it to 1400 K in 9 ps and then to 100 K, and relaxed it. r²SCAN at 500 eV (PAW, Γ point, dipole correction) then relaxed it for up to 12 steps, towards 0.12 eV/Å. Atoms tagged 0 stayed where the potentials put them, and those tagged 2 moved as one body. The undoped stacks' and crystalline oxides' values were calculated beforehand in the DFT code, with the same PAW files. A threshold shift is the vacuum step of a blank, which is the same stack with a layer of HfO₂, less this stack's. In trials with C alone, no chain of bonds joined the silica to the hafnia in 12 of 16 cells. The shift of such a cell is that of two separate faces with the oxide between them, and not of a bonded gate stack. About half of the carbon was free CO₂.", "check_against_measurements": "This method missed its check: for six elements, differences between mean shifts were 0.32 V off, where 0.25 was allowed and predicting no change gives 0.44. That supports a large change's direction, and not its size. The other quantities are unchecked. No measured shift was compared for C. Measured with Ti alone, in other stacks: about +0.25 V for 1 nm of its oxide (Maeng et al., Applied Physics Letters 96, 082905, 2010).", "limits": "There is no silicon channel, gate metal or fixed charge, and the layer was put at the interface by hand. The potentials have no explicit long-range electrostatics. PET-MAD's energies favour large dipoles more than r²SCAN's do, so it probably exaggerates differences between layers. The slab's free faces can set its gap. The melt's height is fixed by an assumed volume for each oxide, which the added thickness mostly repeats.", "note": "This is one small glass. Its step scatters from glass to glass by 0.6 to 1.2 V, depending on the layer, so only the mean of many is a prediction. A state's shares are as the DFT code divides it among the atoms, and another division would give other shares.", "zero_of_the_shifts": "The blank only adds HfO₂ to HfO₂, which should shift nothing, yet its vacuum step lies 0.26 ± 0.05 V from that of the stack with no layer, for an unknown cause. So the zero of these shifts is unsure by about that much, and those from the blank were mostly more negative than the measured ones. This layer's mean shift is negative from the blank and positive from the stack with no layer, so the calculation doesn't show which way it moves a threshold.", "threshold_shift_of_all_cells_V": {"mean": -0.143, "standard_error": 0.059, "cells": 124, "mean_from_the_stack_with_no_layer": 0.131}, "r2SCAN": {"vacuum_step_hafnia_less_silica_eV": -1.618, "slab_gap_eV": 3.241, "highest_filled_state_shares": {"Si": 0.0, "O": 0.95, "Hf": 0.03, "C": 0.0, "Ti": 0.01}, "lowest_empty_state_shares": {"Si": 0.0, "O": 0.21, "Hf": 0.02, "C": 0.01, "Ti": 0.76}, "threshold_shift_V": 0.458, "largest_force_left_eV_per_angstrom": 0.104, "dopants": {"C": {"effective_coordination_number": 2.95, "oxygen_bond_angstrom": 1.275, "share_of_its_oxygens_on_Si": 0.17, "share_of_its_oxygens_on_Hf": 0.5}, "Ti": {"effective_coordination_number": 4.13, "oxygen_bond_angstrom": 1.866, "share_of_its_oxygens_on_Si": 0.3, "share_of_its_oxygens_on_Hf": 0.57}}, "Si_O_Si_bridges": 41, "oxygens_on_one_Si": 14, "O_O_bonds": 0}, "structure_from_the_learned_potentials": {"cell_angstrom": [10.5, 10.5, 30.0], "elements": "Si Si O O Si O Si O Si Si O O O O O O Si O O Si O O Si O O O O O Si O O O O Si O O Si Si O O Si O Si Si O O Si Si O O O O O O Si O O O O O O O Si O O Si O Si Si O O Si O O O O O O Hf O Hf O O O Hf O O O O O O O Hf O O Hf O O O Hf O Hf Hf Hf Hf O Hf O Hf Hf O Hf O O O O O Hf O O Hf Hf O O Hf Hf O O O O O O O O O Hf Hf O O O Hf O Hf Hf C O Ti Ti Ti O O O O O O O O Ti Ti O O Ti C O O O O O", "tags": "010100001110000111011110010011111110011000011100010101100011100111101110222111122111211111221222111121221221211221212112212121111211122211211112111111111111111111111111", "positions_angstrom": [[4.026, 0.804, 6.351], [8.908, 4.559, 10.494], [7.85, 9.579, 5.505], [8.168, 5.922, 9.925], [6.425, 9.243, 6.263], [7.815, 1.216, 8.719], [9.622, 6.257, 6.18], [5.628, 2.714, 8.999], [5.131, 8.009, 10.907], [0.747, 6.417, 14.746], [1.878, 10.153, 9.92], [0.784, 2.546, 5.66], [5.471, 4.987, 5.712], [0.204, 5.222, 5.48], [9.85, 6.064, 7.799], [5.96, 7.621, 9.58], [6.912, 2.145, 9.809], [3.328, 4.292, 15.082], [6.724, 6.075, 7.772], [6.686, 6.185, 9.356], [10.097, 4.148, 9.495], [4.096, 6.778, 11.185], [9.749, 4.189, 15.845], [9.876, 7.841, 5.834], [8.093, 5.905, 5.671], [7.945, 9.732, 12.958], [2.8, 4.302, 5.6], [1.184, 4.244, 7.673], [4.531, 5.209, 11.203], [6.133, 1.424, 11.087], [2.699, 0.505, 12.314], [2.761, 2.177, 9.105], [5.388, 0.207, 13.32], [4.018, 3.263, 9.079], [5.874, 5.154, 10.31], [3.598, 0.368, 7.885], [8.024, 10.09, 8.629], [2.698, 9.769, 11.295], [6.473, 8.162, 11.923], [4.524, 2.376, 6.195], [1.084, 0.961, 5.964], [5.212, 10.276, 5.879], [9.383, 9.387, 6.075], [8.025, 8.886, 11.612], [0.43, 4.869, 15.009], [1.33, 6.477, 13.208], [1.238, 4.073, 6.061], [2.177, 0.593, 8.674], [4.113, 4.438, 7.852], [4.656, 4.933, 12.785], [6.049, 7.687, 5.864], [1.157, 6.278, 9.737], [2.629, 0.649, 5.483], [8.04, 9.584, 10.159], [5.763, 1.628, 12.657], [6.734, 9.429, 7.865], [9.28, 9.691, 7.68], [1.032, 0.646, 7.551], [7.89, 3.28, 10.464], [3.641, 4.093, 10.454], [2.386, 9.479, 14.49], [10.432, 10.447, 5.382], [4.257, 4.004, 6.295], [9.327, 7.96, 11.62], [9.704, 5.151, 11.785], [7.194, 3.043, 14.714], [8.525, 3.928, 14.851], [0.467, 5.274, 8.693], [4.52, 3.943, 14.068], [3.979, 2.362, 20.082], [7.046, 2.432, 13.22], [6.55, 6.152, 6.178], [5.501, 9.79, 23.806], [7.967, 8.371, 22.463], [2.951, 9.914, 23.919], [7.424, 5.164, 18.018], [7.26, 1.824, 15.733], [9.546, 6.888, 19.449], [2.347, 1.207, 19.545], [10.474, 9.942, 23.962], [9.803, 1.367, 23.609], [1.494, 6.648, 20.18], [0.277, 8.224, 21.957], [5.94, 8.23, 18.879], [9.57, 4.705, 23.476], [10.035, 7.445, 14.962], [8.214, 9.534, 17.899], [7.264, 6.398, 20.474], [7.013, 10.3, 20.284], [0.251, 4.825, 21.819], [3.062, 6.571, 23.847], [7.991, 4.519, 22.292], [5.852, 1.518, 19.782], [0.566, 3.03, 23.756], [8.436, 6.397, 23.937], [6.722, 9.975, 22.236], [4.537, 7.966, 13.708], [5.9, 3.998, 14.927], [5.409, 4.837, 21.791], [0.35, 6.782, 11.5], [5.53, 1.315, 22.0], [7.843, 8.21, 19.37], [4.206, 8.253, 23.358], [1.896, 3.026, 22.23], [4.324, 8.323, 19.834], [2.719, 8.28, 21.943], [1.607, 9.977, 22.313], [4.895, 8.836, 16.209], [4.258, 1.067, 23.61], [9.134, 1.066, 19.936], [1.423, 5.197, 17.673], [9.628, 8.046, 23.514], [0.376, 6.457, 23.818], [5.351, 8.407, 21.638], [2.796, 4.818, 22.002], [1.738, 3.332, 20.112], [5.783, 1.757, 24.618], [4.194, 4.436, 19.912], [3.442, 8.51, 17.775], [8.653, 2.977, 24.318], [6.932, 6.345, 22.42], [0.565, 4.954, 19.463], [8.041, 0.887, 22.888], [0.354, 8.601, 17.619], [4.325, 4.954, 23.512], [9.355, 8.769, 16.329], [9.3, 5.429, 16.853], [1.671, 9.915, 20.276], [2.17, 6.878, 15.409], [3.482, 3.031, 23.681], [7.653, 2.375, 20.823], [4.356, 6.724, 16.722], [2.456, 0.888, 17.577], [5.554, 6.783, 23.794], [2.736, 1.162, 22.089], [1.689, 6.481, 22.249], [7.671, 4.355, 20.056], [9.395, 9.542, 20.144], [6.014, 4.31, 24.298], [5.721, 0.745, 17.751], [6.278, 9.142, 13.99], [7.434, 9.491, 15.561], [0.443, 8.32, 19.542], [6.843, 2.824, 23.378], [8.21, 5.897, 17.404], [4.056, 6.399, 19.907], [2.888, 0.737, 14.197], [2.781, 7.91, 13.77], [7.442, 0.544, 16.988], [4.421, 2.458, 13.291], [9.438, 3.871, 19.437], [3.857, 4.38, 17.933], [4.235, 9.341, 10.852], [4.108, 10.464, 19.453], [4.125, 0.753, 15.612], [9.801, 0.252, 16.188], [8.048, 7.167, 17.298], [2.981, 5.248, 16.689], [4.113, 10.487, 17.2], [5.96, 3.589, 19.383], [0.298, 1.28, 18.796], [0.603, 1.33, 16.739], [4.243, 7.956, 16.876], [7.977, 1.585, 18.405], [0.126, 1.283, 21.792], [10.284, 2.943, 16.668], [1.557, 1.492, 15.089], [1.988, 8.454, 11.952]]}, "structure_after_r2SCAN": {"cell_angstrom": [10.5, 10.5, 30.0], "elements": "Si Si O O Si O Si O Si Si O O O O O O Si O O Si O O Si O O O O O Si O O O O Si O O Si Si O O Si O Si Si O O Si Si O O O O O O Si O O O O O O O Si O O Si O Si Si O O Si O O O O O O Hf O Hf O O O Hf O O O O O O O Hf O O Hf O O O Hf O Hf Hf Hf Hf O Hf O Hf Hf O Hf O O O O O Hf O O Hf Hf O O Hf Hf O O O O O O O O O Hf Hf O O O Hf O Hf Hf C O Ti Ti Ti O O O O O O O O Ti Ti O O Ti C O O O O O", "tags": "010100001110000111011110010011111110011000011100010101100011100111101110222111122111211111221222111121221221211221212112212121111211122211211112111111111111111111111111", "positions_angstrom": [[4.026, 0.804, 6.351], [8.928, 4.556, 10.509], [7.85, 9.579, 5.505], [8.188, 5.918, 9.941], [6.425, 9.243, 6.263], [7.815, 1.216, 8.719], [9.622, 6.257, 6.18], [5.628, 2.714, 8.999], [5.225, 7.926, 10.97], [1.115, 6.059, 14.654], [1.961, 10.138, 9.937], [0.784, 2.546, 5.66], [5.471, 4.987, 5.712], [0.204, 5.222, 5.48], [9.85, 6.064, 7.799], [5.969, 7.575, 9.594], [6.931, 2.147, 9.788], [3.699, 3.994, 15.11], [6.724, 6.075, 7.772], [6.712, 6.155, 9.35], [10.099, 4.149, 9.49], [4.207, 6.688, 11.32], [10.141, 3.811, 15.755], [9.876, 7.841, 5.834], [8.093, 5.905, 5.671], [8.107, 9.636, 12.936], [2.8, 4.302, 5.6], [1.184, 4.244, 7.673], [4.63, 5.112, 11.243], [6.223, 1.326, 11.034], [2.833, 0.375, 12.361], [2.756, 2.183, 9.096], [5.545, -0.034, 13.239], [4.021, 3.261, 9.078], [5.913, 5.1, 10.279], [3.598, 0.368, 7.885], [8.024, 10.09, 8.629], [2.769, 9.676, 11.299], [6.628, 8.062, 11.912], [4.524, 2.376, 6.195], [1.084, 0.961, 5.964], [5.212, 10.276, 5.879], [9.383, 9.387, 6.075], [8.164, 8.817, 11.568], [0.825, 4.504, 14.929], [1.627, 6.195, 13.103], [1.238, 4.073, 6.061], [2.177, 0.593, 8.674], [4.113, 4.438, 7.852], [4.888, 4.745, 12.79], [6.049, 7.687, 5.864], [1.196, 6.251, 9.738], [2.629, 0.649, 5.483], [8.086, 9.554, 10.143], [5.984, 1.396, 12.624], [6.734, 9.429, 7.865], [9.28, 9.691, 7.68], [1.032, 0.646, 7.551], [7.9, 3.277, 10.472], [3.671, 4.066, 10.48], [2.697, 9.233, 14.503], [10.432, 10.447, 5.382], [4.257, 4.004, 6.295], [9.486, 7.929, 11.545], [9.743, 5.14, 11.793], [7.538, 2.727, 14.659], [8.924, 3.537, 14.752], [0.467, 5.274, 8.693], [4.861, 3.724, 14.048], [4.398, 2.019, 20.099], [7.34, 2.054, 13.2], [6.55, 6.152, 6.178], [5.956, 9.385, 23.774], [8.422, 7.966, 22.431], [3.406, 9.508, 23.887], [7.882, 4.786, 18.001], [7.57, 1.556, 15.742], [9.969, 6.49, 19.392], [2.774, 0.821, 19.541], [10.929, 9.536, 23.93], [10.258, 0.962, 23.577], [1.915, 6.253, 20.153], [0.725, 7.821, 21.929], [6.333, 7.859, 18.881], [10.025, 4.299, 23.444], [10.398, 7.09, 14.891], [8.598, 9.16, 17.845], [7.708, 6.0, 20.446], [7.47, 9.927, 20.253], [0.701, 4.429, 21.793], [3.517, 6.166, 23.815], [8.446, 4.114, 22.26], [6.265, 1.131, 19.768], [1.021, 2.625, 23.724], [8.891, 5.991, 23.905], [7.177, 9.57, 22.204], [4.801, 7.766, 13.696], [6.295, 3.763, 14.82], [5.872, 4.426, 21.762], [0.487, 6.71, 11.527], [5.986, 0.91, 21.968], [8.257, 7.821, 19.302], [4.661, 7.848, 23.326], [2.351, 2.621, 22.198], [4.72, 7.949, 19.836], [3.174, 7.875, 21.911], [2.062, 9.572, 22.281], [5.279, 8.5, 16.197], [4.713, 0.662, 23.578], [9.542, 0.665, 19.914], [1.797, 4.832, 17.638], [10.083, 7.641, 23.482], [0.831, 6.051, 23.786], [5.792, 8.028, 21.612], [3.251, 4.413, 21.97], [2.132, 2.916, 20.085], [6.238, 1.352, 24.586], [4.664, 4.061, 19.879], [3.833, 8.188, 17.775], [9.108, 2.571, 24.286], [7.387, 5.94, 22.388], [0.991, 4.554, 19.448], [8.496, 0.481, 22.856], [0.72, 8.2, 17.564], [4.78, 4.549, 23.48], [9.742, 8.417, 16.282], [9.678, 5.067, 16.732], [2.131, 9.487, 20.234], [2.526, 6.561, 15.31], [3.937, 2.626, 23.649], [8.082, 1.988, 20.801], [4.71, 6.4, 16.71], [2.892, 0.56, 17.575], [6.009, 6.378, 23.762], [3.191, 0.757, 22.057], [2.144, 6.076, 22.217], [8.112, 3.96, 20.016], [9.832, 9.133, 20.084], [6.469, 3.904, 24.266], [6.148, 0.383, 17.744], [6.51, 8.964, 13.996], [7.792, 9.225, 15.523], [0.864, 7.918, 19.489], [7.298, 2.419, 23.346], [8.63, 5.526, 17.344], [4.47, 6.026, 19.927], [3.236, 0.476, 14.203], [3.049, 7.682, 13.71], [7.852, 0.21, 16.926], [4.708, 2.25, 13.3], [9.876, 3.462, 19.432], [4.264, 4.042, 17.916], [4.31, 9.24, 10.888], [4.551, 10.122, 19.466], [4.559, 0.419, 15.589], [10.21, -0.1, 16.155], [8.448, 6.797, 17.254], [3.362, 4.926, 16.7], [4.534, 10.168, 17.173], [6.407, 3.188, 19.327], [0.725, 0.87, 18.776], [0.987, 0.986, 16.765], [4.617, 7.63, 16.867], [8.43, 1.193, 18.373], [0.583, 0.86, 21.766], [10.639, 2.589, 16.64], [1.975, 1.241, 15.163], [2.076, 8.348, 11.958]]}, "run_times": ["melt and quench of 2 cells with the learned potential PET-MAD, 64 runs (168 atoms): 2,254 to 6,858 s each on 4 vCPUs (AMD EPYC, Intel Xeon).", "r²SCAN relaxation, 124 runs (168 atoms): 97 to 1,110 s each on 16 vCPUs (AMD EPYC, Intel Xeon).", "HSE06 single point, 4 runs (168 atoms): 434 to 783 s each on 16 vCPUs (AMD EPYC, Intel Xeon)."]}